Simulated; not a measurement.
{"material": "amorphous Mg₀.₉Ge₀.₁O₀.₆₇N₀.₂₉ on Si", "family": "amorphous insulators on silicon, germanium and other cubic channels", "design": {"channel": "Si", "host": "Mg", "guest": "Ge", "share": 0.1, "nitrogen": 0.3}, "what": "one periodic stack of amorphous Mg₀.₉Ge₀.₁O₀.₆₇N₀.₂₉ and Si(001), with two interfaces", "formula": "Mg69Ge8N26O62Si88", "method": "A stack is periodic, with two abrupt interfaces on Si(001), and has no native oxide, interlayer, hydrogen or fixed charge. The insulator has just enough extra anions to take the electrons of the faces' cut bonds. The insulator was melted and quenched between the faces by the learned potential PET-MAD, with every mass set to 25 u, under restraints that keep the channel whole, its back bonds free of anions, the anions apart and the film unpolarised. Then r²SCAN relaxed it for up to about eight steps at one k-point, with the channel's inner planes held, and lined up the two sides by the potentials at their atoms. The insulator's edges are medians over 6 cells of the glass alone, which PET-MAD quenched and r²SCAN relaxed. They are from PBE0 with 1/ε∞ of exact exchange, in one snapshot of PET-MAD's zero-point and 300 K vibrations. The channel's edges are HSE06's at r²SCAN's lattice, with the valence edge raised as spin–orbit coupling raises r²SCAN's. The code is our DFT code, but for the channel's lattice and spin–orbit shift and the glass's ε∞, which are VASP's.", "check_against_measurements": {"summary": "This method failed its check, against internal photoemission from one group on 12 channels and photoemission from seven groups on silicon. Between channels, a change in the insulator's conduction edge over the channel's valence edge was 0.68 eV off (root mean square), where 0.5 was allowed and predicting no change gives 0.70. A change of insulator was 0.69 eV off for electrons, against 0.64, and 0.87 for holes, against 0.92. Without silica, both were about twice as far off as predicting no change. Against internal photoemission, the conduction edges of insulators other than silica lay 0.5 eV too low on silicon, on average, and 0.5 eV too high on germanium. Barriers for holes were 0.7 eV too high on average, and Al₂O₃'s and HfO₂'s on silicon 0.9 to 2.3 eV too high. Nine of the alloy channels weren't compared, SiGe among them. The channel's gap, which the barrier for electrons subtracts, is unchecked, as are the density, the permittivity and the bonds.", "properties": {}}, "caveats": ["The potential feels no long-range field, and it sets where the ions near the interface end up, and so the interface's dipole. Melting eight pairs again in r²SCAN moved their mean barriers by up to 0.7 eV, and the standard errors leave that out.", "A stack has a gap if r²SCAN gives it over 0.3 eV at its one k-point. The others are averaged in, and the mean is unsound if they are the majority.", "By our own rule, a cell is partly crystallised if its cations' strongest Bragg peak is over half a perfect crystal's. Glassy ones have 0.15 to 0.4 of it, and some lie between.", "The hybrid's gaps of these glasses can miss those of real films by about 2 eV either way. Silica's is 9.9 eV against a measured 8.9 (Afanas'ev and Stesmans, 2000)."], "against_photoemission": "This very pair wasn't compared. In the check's MgO on Si, the insulator's conduction edge over the channel's valence edge is 0.80 eV below one group's measured value, and the barrier for holes is 0.31 eV above what follows from that group's gap of the insulator. Nitrogen moves the valence edge, and this design may miss by another amount.", "this_stack": {"electron_barrier_ev": null, "hole_barrier_ev": null, "r2scan_gap_at_one_k_point_ev": 0.068}, "mean_of_all_stacks": {"electron_barrier_ev": null, "hole_barrier_ev": null, "percent_with_a_gap": 40.0}, "partly_crystallised": false, "strongest_bragg_peak_of_the_cations": 0.199, "mean_atom_of_the_channel_faces": {"bonds_to_insulator_anions": 2.0, "bonds_to_insulator_cations": 0.188, "bonds_along_the_face": 0.0, "share_with_under_four_bonds": 0.0}, "largest_force_left_ev_angstrom": 0.095, "quench_ps": 14.4, "structure_from_learned_potential": {"lattice_angstrom": [[10.88, 0.0, 0.0], [0.0, 10.88, 0.0], [0.0, 0.0, 32.775]], "sites_fractional": [["Si", 0.0433, 0.0347, 0.4281], ["Si", 0.2407, 0.2342, 0.4237], ["Si", 0.0188, 0.5328, 0.4111], ["Si", 0.2352, 0.7327, 0.4121], ["Si", 0.523, 0.0335, 0.4168], ["Si", 0.7318, 0.2344, 0.4124], ["Si", 0.5364, 0.5245, 0.4156], ["Si", 0.7376, 0.7355, 0.419], ["Si", 0.1388, 0.3794, 0.3767], ["Si", 0.3719, 0.1295, 0.3752], ["Si", 0.1296, 0.8894, 0.377], ["Si", 0.3843, 0.6255, 0.3741], ["Si", 0.6276, 0.3779, 0.371], ["Si", 0.8806, 0.1123, 0.3787], ["Si", 0.6284, 0.8797, 0.3771], ["Si", 0.8774, 0.642, 0.3718], ["Si", 0.0021, 0.251, 0.3359], ["Si", 0.2539, 0.0031, 0.3325], ["Si", 0.0072, 0.7628, 0.3324], ["Si", 0.2558, 0.5028, 0.3323], ["Si", 0.4978, 0.2513, 0.3322], ["Si", 0.7531, 0.9991, 0.3335], ["Si", 0.5033, 0.757, 0.3332], ["Si", 0.7558, 0.5055, 0.3317], ["Si", 0.125, 0.125, 0.2905], ["Si", 0.375, 0.375, 0.2905], ["Si", 0.125, 0.625, 0.2905], ["Si", 0.375, 0.875, 0.2905], ["Si", 0.625, 0.125, 0.2905], ["Si", 0.875, 0.375, 0.2905], ["Si", 0.625, 0.625, 0.2905], ["Si", 0.875, 0.875, 0.2905], ["Si", 0.0, 0.0, 0.249], ["Si", 0.25, 0.25, 0.249], ["Si", 0.0, 0.5, 0.249], ["Si", 0.25, 0.75, 0.249], ["Si", 0.5, 0.0, 0.249], ["Si", 0.75, 0.25, 0.249], ["Si", 0.5, 0.5, 0.249], ["Si", 0.75, 0.75, 0.249], ["Si", 0.125, 0.375, 0.2075], ["Si", 0.375, 0.125, 0.2075], ["Si", 0.125, 0.875, 0.2075], ["Si", 0.375, 0.625, 0.2075], ["Si", 0.625, 0.375, 0.2075], ["Si", 0.875, 0.125, 0.2075], ["Si", 0.625, 0.875, 0.2075], ["Si", 0.875, 0.625, 0.2075], ["Si", 0.0, 0.25, 0.166], ["Si", 0.25, 0.0, 0.166], ["Si", 0.0, 0.75, 0.166], ["Si", 0.25, 0.5, 0.166], ["Si", 0.5, 0.25, 0.166], ["Si", 0.75, 0.0, 0.166], ["Si", 0.5, 0.75, 0.166], ["Si", 0.75, 0.5, 0.166], ["Si", 0.125, 0.125, 0.1245], ["Si", 0.375, 0.375, 0.1245], ["Si", 0.125, 0.625, 0.1245], ["Si", 0.375, 0.875, 0.1245], ["Si", 0.625, 0.125, 0.1245], ["Si", 0.875, 0.375, 0.1245], ["Si", 0.625, 0.625, 0.1245], ["Si", 0.875, 0.875, 0.1245], ["Si", 0.0032, 0.9967, 0.0834], ["Si", 0.2475, 0.2522, 0.0829], ["Si", 0.0017, 0.4984, 0.0843], ["Si", 0.2498, 0.7503, 0.081], ["Si", 0.5062, 0.9938, 0.083], ["Si", 0.7449, 0.2554, 0.083], ["Si", 0.4963, 0.5053, 0.0805], ["Si", 0.7488, 0.748, 0.0801], ["Si", 0.1297, 0.3854, 0.0411], ["Si", 0.3735, 0.1187, 0.0456], ["Si", 0.124, 0.8763, 0.039], ["Si", 0.3678, 0.6234, 0.0365], ["Si", 0.6213, 0.3817, 0.0386], ["Si", 0.8754, 0.1243, 0.0461], ["Si", 0.6274, 0.8743, 0.036], ["Si", 0.8762, 0.6136, 0.0415], ["Si", 0.9858, 0.2657, 0.0065], ["Si", 0.2697, 0.9921, 0.9984], ["Si", 0.0148, 0.724, 0.0018], ["Si", 0.225, 0.5184, 0.9898], ["Si", 0.5068, 0.2264, 0.0038], ["Si", 0.7445, 0.0274, 0.9983], ["Si", 0.469, 0.775, 0.9963], ["Si", 0.7783, 0.4728, 0.9944], ["O", 0.7592, 0.2037, 0.6659], ["Mg", 0.403, 0.8728, 0.6794], ["O", 0.9513, 0.4844, 0.4526], ["O", 0.2057, 0.1679, 0.6975], ["Mg", 0.5437, 0.5426, 0.617], ["Mg", 0.5299, 0.7385, 0.7822], ["N", 0.7443, 0.7992, 0.8967], ["O", 0.9038, 0.9096, 0.8072], ["O", 0.036, 0.2917, 0.6151], ["N", 0.8045, 0.045, 0.9507], ["Mg", 0.2048, 0.3393, 0.5111], ["N", 0.7516, 0.9138, 0.6571], ["O", 0.0259, 0.2844, 0.5143], ["Mg", 0.9071, 0.8647, 0.5014], ["Mg", 0.2793, 0.7334, 0.7383], ["O", 0.568, 0.2771, 0.8053], ["O", 0.653, 0.6715, 0.5967], ["O", 0.6094, 0.1564, 0.4297], ["O", 0.6725, 0.2731, 0.9042], ["Mg", 0.7163, 0.8443, 0.596], ["O", 0.8033, 0.4221, 0.8583], ["Ge", 0.1435, 0.949, 0.5209], ["O", 0.4012, 0.828, 0.6184], ["N", 0.551, 0.5137, 0.8928], ["Mg", 0.9124, 0.0373, 0.852], ["Ge", 0.9128, 0.3003, 0.7692], ["O", 0.0484, 0.36, 0.7934], ["N", 0.6598, 0.606, 0.4318], ["O", 0.3075, 0.3005, 0.78], ["Mg", 0.6647, 0.3594, 0.6631], ["Mg", 0.6965, 0.2255, 0.8448], ["Mg", 0.8767, 0.0846, 0.7055], ["O", 0.8146, 0.7818, 0.5465], ["Mg", 0.9732, 0.3232, 0.8526], ["Mg", 0.9722, 0.7253, 0.7838], ["N", 0.1639, 0.7834, 0.7884], ["Mg", 0.6826, 0.9748, 0.9077], ["O", 0.25, 0.9771, 0.8711], ["O", 0.5063, 0.7334, 0.9506], ["Mg", 0.3669, 0.1631, 0.6734], ["N", 0.9101, 0.5289, 0.5822], ["Mg", 0.8766, 0.1912, 0.6205], ["O", 0.503, 0.9647, 0.8978], ["Mg", 0.0645, 0.2786, 0.6788], ["Mg", 0.5248, 0.5711, 0.5069], ["Mg", 0.7778, 0.745, 0.6918], ["Mg", 0.3908, 0.1028, 0.5019], ["N", 0.0009, 0.9233, 0.8993], ["Mg", 0.2574, 0.6913, 0.8344], ["N", 0.3145, 0.2479, 0.4686], ["O", 0.9849, 0.2097, 0.7309], ["Mg", 0.8115, 0.605, 0.6267], ["Mg", 0.4019, 0.8486, 0.4892], ["O", 0.5305, 0.7485, 0.512], ["Mg", 0.1582, 0.6707, 0.4898], ["N", 0.7225, 0.5566, 0.6772], ["O", 0.7889, 0.7992, 0.4603], ["O", 0.4343, 0.5737, 0.5665], ["Mg", 0.053, 0.9452, 0.776], ["O", 0.7902, 0.009, 0.5133], ["O", 0.1552, 0.0725, 0.7989], ["O", 0.0082, 0.1685, 0.8785], ["O", 0.4787, 0.0365, 0.6914], ["Mg", 0.1724, 0.1372, 0.8564], ["O", 0.6844, 0.4858, 0.5185], ["O", 0.645, 0.87, 0.7947], ["O", 0.8595, 0.339, 0.9871], ["Mg", 0.1254, 0.5875, 0.92], ["O", 0.3686, 0.8842, 0.9857], ["Mg", 0.1347, 0.999, 0.6873], ["Mg", 0.4277, 0.2715, 0.5831], ["Mg", 0.6459, 0.6625, 0.9251], ["O", 0.8092, 0.2253, 0.5652], ["N", 0.5192, 0.3668, 0.7124], ["Mg", 0.4813, 0.575, 0.8409], ["Mg", 0.6618, 0.3396, 0.5556], ["N", 0.5734, 0.5606, 0.7862], ["Mg", 0.6405, 0.5168, 0.7303], ["N", 0.261, 0.4495, 0.944], ["O", 0.4377, 0.7631, 0.8382], ["Ge", 0.1499, 0.863, 0.8917], ["O", 0.4784, 0.986, 0.4612], ["Mg", 0.7699, 0.61, 0.55], ["Mg", 0.3771, 0.085, 0.9107], ["N", 0.177, 0.6062, 0.5996], ["O", 0.2814, 0.7661, 0.4578], ["O", 0.7907, 0.301, 0.4525], ["Mg", 0.8889, 0.5132, 0.7105], ["Mg", 0.9314, 0.1195, 0.5246], ["Mg", 0.54, 0.9416, 0.8393], ["O", 0.4834, 0.4674, 0.4585], ["Mg", 0.4057, 0.2056, 0.8206], ["Mg", 0.4133, 0.8027, 0.9021], ["O", 0.1219, 0.6357, 0.4287], ["Mg", 0.6506, 0.0607, 0.6774], ["O", 0.5744, 0.3676, 0.6099], ["Mg", 0.404, 0.984, 0.5855], ["O", 0.9908, 0.9435, 0.7204], ["Mg", 0.9748, 0.3025, 0.4582], ["Mg", 0.0417, 0.7686, 0.6965], ["O", 0.4464, 0.8144, 0.7362], ["Mg", 0.5204, 0.9805, 0.7503], ["N", 0.0379, 0.98, 0.4764], ["O", 0.2469, 0.0648, 0.9553], ["Ge", 0.3985, 0.469, 0.6924], ["Mg", 0.9254, 0.5628, 0.8647], ["Mg", 0.2808, 0.939, 0.8094], ["Mg", 0.2374, 0.4106, 0.8717], ["Mg", 0.175, 0.1996, 0.7578], ["Mg", 0.7596, 0.0115, 0.7901], ["Ge", 0.2743, 0.5254, 0.5657], ["N", 0.7502, 0.5178, 0.9463], ["Mg", 0.648, 0.2578, 0.7514], ["O", 0.0774, 0.7901, 0.5268], ["N", 0.2355, 0.7296, 0.8962], ["N", 0.2179, 0.8248, 0.6861], ["Mg", 0.6767, 0.859, 0.5098], ["Mg", 0.2437, 0.7463, 0.6313], ["Mg", 0.0549, 0.4811, 0.6251], ["O", 0.9165, 0.8015, 0.973], ["Mg", 0.4535, 0.4124, 0.7753], ["Mg", 0.7488, 0.2226, 0.9536], ["Mg", 0.4946, 0.2999, 0.4764], ["O", 0.0675, 0.0434, 0.5577], ["Mg", 0.6654, 0.0934, 0.544], ["N", 0.3064, 0.957, 0.5296], ["O", 0.3349, 0.1354, 0.6141], ["O", 0.9135, 0.6866, 0.7284], ["Mg", 0.1421, 0.1428, 0.6016], ["N", 0.7918, 0.4001, 0.7532], ["N", 0.0927, 0.1824, 0.4266], ["N", 0.5269, 0.2162, 0.5318], ["O", 0.2776, 0.3605, 0.568], ["N", 0.9972, 0.0585, 0.6445], ["O", 0.63, 0.1399, 0.9926], ["O", 0.0317, 0.4522, 0.6832], ["O", 0.056, 0.2138, 0.9665], ["O", 0.7188, 0.044, 0.8512], ["O", 0.4361, 0.2486, 0.9606], ["Mg", 0.2288, 0.2563, 0.9483], ["N", 0.9519, 0.7574, 0.637], ["Ge", 0.8951, 0.8012, 0.9189], ["O", 0.8552, 0.6435, 0.8182], ["O", 0.3178, 0.5334, 0.7371], ["Mg", 0.9463, 0.3594, 0.5615], ["Ge", 0.6921, 0.4353, 0.9016], ["Mg", 0.498, 0.7548, 0.5721], ["O", 0.585, 0.9381, 0.5672], ["Mg", 0.2102, 0.4518, 0.7817], ["O", 0.2261, 0.5261, 0.5133], ["O", 0.0692, 0.4616, 0.874], ["Mg", 0.7682, 0.48, 0.4647], ["Mg", 0.7734, 0.7974, 0.8338], ["O", 0.308, 0.5187, 0.8286], ["N", 0.3156, 0.2425, 0.8804], ["Mg", 0.4329, 0.3874, 0.922], ["Mg", 0.7416, 0.507, 0.8056], ["Ge", 0.9138, 0.9167, 0.6425], ["O", 0.9753, 0.6708, 0.9047], ["O", 0.4333, 0.032, 0.8012], ["Mg", 0.0119, 0.6951, 0.5771], ["N", 0.1145, 0.6253, 0.9811], ["O", 0.6984, 0.0818, 0.7387], ["Mg", 0.9871, 0.0818, 0.9334], ["O", 0.8549, 0.1983, 0.8084]]}, "structure_after_r2scan": {"lattice_angstrom": [[10.88, 0.0, 0.0], [0.0, 10.88, 0.0], [0.0, 0.0, 32.775]], "sites_fractional": [["Si", 0.0364, 0.0281, 0.4272], ["Si", 0.2371, 0.2288, 0.4236], ["Si", 0.0134, 0.5294, 0.411], ["Si", 0.2307, 0.7284, 0.412], ["Si", 0.5193, 0.0301, 0.4166], ["Si", 0.7275, 0.2302, 0.4123], ["Si", 0.5303, 0.5193, 0.4153], ["Si", 0.7337, 0.7294, 0.4191], ["Si", 0.1321, 0.3761, 0.3758], ["Si", 0.3703, 0.1278, 0.3745], ["Si", 0.126, 0.8855, 0.377], ["Si", 0.38, 0.6221, 0.3741], ["Si", 0.6248, 0.3749, 0.3709], ["Si", 0.8769, 0.1101, 0.3781], ["Si", 0.6258, 0.8765, 0.3769], ["Si", 0.8738, 0.6381, 0.371], ["Si", 0.9982, 0.2487, 0.3355], ["Si", 0.251, 0.0007, 0.3328], ["Si", 0.005, 0.7595, 0.3324], ["Si", 0.252, 0.4996, 0.3325], ["Si", 0.4968, 0.2492, 0.3319], ["Si", 0.7506, 0.9973, 0.3334], ["Si", 0.5004, 0.7538, 0.3335], ["Si", 0.7528, 0.5024, 0.3317], ["Si", 0.125, 0.125, 0.2905], ["Si", 0.375, 0.375, 0.2905], ["Si", 0.125, 0.625, 0.2905], ["Si", 0.375, 0.875, 0.2905], ["Si", 0.625, 0.125, 0.2905], ["Si", 0.875, 0.375, 0.2905], ["Si", 0.625, 0.625, 0.2905], ["Si", 0.875, 0.875, 0.2905], ["Si", 0.0, 0.0, 0.249], ["Si", 0.25, 0.25, 0.249], ["Si", 0.0, 0.5, 0.249], ["Si", 0.25, 0.75, 0.249], ["Si", 0.5, 0.0, 0.249], ["Si", 0.75, 0.25, 0.249], ["Si", 0.5, 0.5, 0.249], ["Si", 0.75, 0.75, 0.249], ["Si", 0.125, 0.375, 0.2075], ["Si", 0.375, 0.125, 0.2075], ["Si", 0.125, 0.875, 0.2075], ["Si", 0.375, 0.625, 0.2075], ["Si", 0.625, 0.375, 0.2075], ["Si", 0.875, 0.125, 0.2075], ["Si", 0.625, 0.875, 0.2075], ["Si", 0.875, 0.625, 0.2075], ["Si", 0.0, 0.25, 0.166], ["Si", 0.25, 0.0, 0.166], ["Si", 0.0, 0.75, 0.166], ["Si", 0.25, 0.5, 0.166], ["Si", 0.5, 0.25, 0.166], ["Si", 0.75, 0.0, 0.166], ["Si", 0.5, 0.75, 0.166], ["Si", 0.75, 0.5, 0.166], ["Si", 0.125, 0.125, 0.1245], ["Si", 0.375, 0.375, 0.1245], ["Si", 0.125, 0.625, 0.1245], ["Si", 0.375, 0.875, 0.1245], ["Si", 0.625, 0.125, 0.1245], ["Si", 0.875, 0.375, 0.1245], ["Si", 0.625, 0.625, 0.1245], ["Si", 0.875, 0.875, 0.1245], ["Si", 0.0038, 0.9957, 0.0833], ["Si", 0.2484, 0.2508, 0.0831], ["Si", 0.0016, 0.4976, 0.0841], ["Si", 0.25, 0.7496, 0.0811], ["Si", 0.5067, 0.9924, 0.083], ["Si", 0.7495, 0.2516, 0.0836], ["Si", 0.4981, 0.5032, 0.0814], ["Si", 0.7492, 0.7466, 0.0804], ["Si", 0.1274, 0.3804, 0.0412], ["Si", 0.3747, 0.1185, 0.0457], ["Si", 0.1248, 0.8768, 0.0387], ["Si", 0.3667, 0.6181, 0.0375], ["Si", 0.6269, 0.3788, 0.0409], ["Si", 0.876, 0.1205, 0.0449], ["Si", 0.6272, 0.8712, 0.0356], ["Si", 0.8736, 0.6111, 0.0414], ["Si", 0.9883, 0.2593, 0.0049], ["Si", 0.2757, 0.9893, 0.9986], ["Si", 0.0115, 0.7247, 0.0027], ["Si", 0.2186, 0.5161, 0.9914], ["Si", 0.5094, 0.2309, 0.0062], ["Si", 0.7399, 0.0269, 0.998], ["Si", 0.4685, 0.7674, 0.9975], ["Si", 0.7793, 0.4651, 0.9948], ["O", 0.7494, 0.1957, 0.6643], ["Mg", 0.3963, 0.8623, 0.6782], ["O", 0.9461, 0.4809, 0.4524], ["O", 0.1965, 0.1575, 0.6952], ["Mg", 0.5337, 0.5358, 0.6152], ["Mg", 0.5251, 0.7273, 0.7805], ["N", 0.74, 0.7925, 0.8966], ["O", 0.8964, 0.9013, 0.8065], ["O", 0.0255, 0.2826, 0.6134], ["N", 0.7982, 0.0411, 0.9499], ["Mg", 0.1962, 0.3324, 0.5106], ["N", 0.7431, 0.9055, 0.6564], ["O", 0.0185, 0.2775, 0.5129], ["Mg", 0.9016, 0.8579, 0.5013], ["Mg", 0.2721, 0.7242, 0.7374], ["O", 0.5574, 0.2661, 0.8044], ["O", 0.6442, 0.6639, 0.5956], ["O", 0.606, 0.1518, 0.4297], ["O", 0.6733, 0.2654, 0.9017], ["Mg", 0.7084, 0.8373, 0.5956], ["O", 0.8022, 0.4195, 0.8581], ["Ge", 0.137, 0.9426, 0.5199], ["O", 0.3937, 0.8189, 0.6171], ["N", 0.5499, 0.5146, 0.8928], ["Mg", 0.8992, 0.0272, 0.8518], ["Ge", 0.9041, 0.288, 0.7688], ["O", 0.0371, 0.3483, 0.7943], ["N", 0.6535, 0.6013, 0.4308], ["O", 0.2986, 0.2908, 0.7779], ["Mg", 0.6546, 0.3523, 0.6618], ["Mg", 0.6852, 0.2124, 0.8435], ["Mg", 0.8674, 0.0762, 0.7041], ["O", 0.8088, 0.7749, 0.5466], ["Mg", 0.9701, 0.3212, 0.854], ["Mg", 0.9686, 0.7154, 0.7829], ["N", 0.1577, 0.774, 0.7877], ["Mg", 0.6726, 0.9668, 0.9077], ["O", 0.2359, 0.9666, 0.868], ["O", 0.5007, 0.7168, 0.952], ["Mg", 0.3578, 0.1519, 0.6716], ["N", 0.9007, 0.5202, 0.5813], ["Mg", 0.8666, 0.1805, 0.6189], ["O", 0.4933, 0.949, 0.8965], ["Mg", 0.0546, 0.2679, 0.677], ["Mg", 0.5156, 0.5647, 0.5064], ["Mg", 0.7731, 0.7356, 0.6918], ["Mg", 0.3836, 0.0972, 0.5016], ["N", 0.9949, 0.9163, 0.8988], ["Mg", 0.2546, 0.6806, 0.8334], ["N", 0.3083, 0.2417, 0.4687], ["O", 0.9776, 0.2001, 0.7299], ["Mg", 0.8031, 0.5972, 0.6261], ["Mg", 0.3972, 0.8437, 0.4883], ["O", 0.5251, 0.742, 0.5107], ["Mg", 0.1504, 0.6644, 0.4892], ["N", 0.7154, 0.5477, 0.6766], ["O", 0.7852, 0.7892, 0.4607], ["O", 0.4246, 0.5678, 0.5647], ["Mg", 0.0427, 0.9364, 0.7742], ["O", 0.7826, 0.0011, 0.5122], ["O", 0.1472, 0.0627, 0.7956], ["O", 0.9938, 0.1607, 0.8766], ["O", 0.4697, 0.0265, 0.6898], ["Mg", 0.1564, 0.1273, 0.8532], ["O", 0.6758, 0.4793, 0.5177], ["O", 0.639, 0.86, 0.793], ["O", 0.8633, 0.3347, 0.9859], ["Mg", 0.1215, 0.5816, 0.9207], ["O", 0.3695, 0.8768, 0.9869], ["Mg", 0.1252, 0.9885, 0.6856], ["Mg", 0.4191, 0.2644, 0.5817], ["Mg", 0.6469, 0.6565, 0.926], ["O", 0.7997, 0.2171, 0.5638], ["N", 0.5116, 0.3588, 0.7115], ["Mg", 0.4795, 0.5653, 0.8399], ["Mg", 0.6532, 0.3327, 0.5548], ["N", 0.5701, 0.5498, 0.7855], ["Mg", 0.6353, 0.5048, 0.7298], ["N", 0.2546, 0.4506, 0.9449], ["O", 0.434, 0.7507, 0.837], ["Ge", 0.1411, 0.8505, 0.8899], ["O", 0.4717, 0.9823, 0.4606], ["Mg", 0.7619, 0.6031, 0.5493], ["Mg", 0.3591, 0.0637, 0.9041], ["N", 0.1674, 0.5983, 0.5987], ["O", 0.2752, 0.7606, 0.458], ["O", 0.7874, 0.2953, 0.4524], ["Mg", 0.8826, 0.5016, 0.7096], ["Mg", 0.9244, 0.1121, 0.5224], ["Mg", 0.5326, 0.9288, 0.8378], ["O", 0.4767, 0.4614, 0.458], ["Mg", 0.3939, 0.1954, 0.8194], ["Mg", 0.4109, 0.7853, 0.9015], ["O", 0.116, 0.6324, 0.4278], ["Mg", 0.6414, 0.0522, 0.6763], ["O", 0.5638, 0.3612, 0.6088], ["Mg", 0.3962, 0.976, 0.5845], ["O", 0.9804, 0.9313, 0.7184], ["Mg", 0.9718, 0.2974, 0.4566], ["Mg", 0.0356, 0.7554, 0.6949], ["O", 0.4406, 0.8033, 0.7346], ["Mg", 0.5142, 0.9697, 0.7492], ["N", 0.0299, 0.9763, 0.4759], ["O", 0.2584, 0.062, 0.9555], ["Ge", 0.3904, 0.463, 0.6926], ["Mg", 0.9251, 0.5587, 0.8644], ["Mg", 0.2712, 0.9303, 0.8075], ["Mg", 0.2423, 0.4019, 0.8742], ["Mg", 0.1671, 0.1906, 0.7552], ["Mg", 0.7519, 0.0035, 0.7887], ["Ge", 0.2647, 0.5186, 0.5646], ["N", 0.7423, 0.5053, 0.9469], ["Mg", 0.6417, 0.2481, 0.7513], ["O", 0.0698, 0.7838, 0.526], ["N", 0.2315, 0.7202, 0.8952], ["N", 0.2108, 0.8158, 0.6849], ["Mg", 0.6719, 0.8509, 0.5093], ["Mg", 0.2366, 0.7371, 0.63], ["Mg", 0.0455, 0.4719, 0.6236], ["O", 0.9132, 0.799, 0.9733], ["Mg", 0.4464, 0.4027, 0.775], ["Mg", 0.7442, 0.2202, 0.9522], ["Mg", 0.4884, 0.2932, 0.4757], ["O", 0.0599, 0.0368, 0.5563], ["Mg", 0.658, 0.0868, 0.5424], ["N", 0.2999, 0.9501, 0.5289], ["O", 0.3265, 0.1272, 0.6124], ["O", 0.91, 0.6742, 0.7279], ["Mg", 0.1325, 0.1349, 0.6005], ["N", 0.7854, 0.3903, 0.7527], ["N", 0.0917, 0.1736, 0.4259], ["N", 0.5194, 0.2094, 0.531], ["O", 0.2695, 0.3538, 0.5672], ["N", 0.9881, 0.0505, 0.6435], ["O", 0.6261, 0.1392, 0.992], ["O", 0.0248, 0.4417, 0.6818], ["O", 0.06, 0.2068, 0.9652], ["O", 0.7071, 0.0317, 0.8506], ["O", 0.4411, 0.2788, 0.9653], ["Mg", 0.2417, 0.2514, 0.9461], ["N", 0.943, 0.7477, 0.6369], ["Ge", 0.89, 0.7959, 0.9193], ["O", 0.8525, 0.6368, 0.8179], ["O", 0.3088, 0.5255, 0.7371], ["Mg", 0.9366, 0.3506, 0.5602], ["Ge", 0.6878, 0.4279, 0.9002], ["Mg", 0.4907, 0.7481, 0.5706], ["O", 0.5773, 0.9309, 0.5662], ["Mg", 0.2021, 0.4404, 0.7835], ["O", 0.2163, 0.5187, 0.5122], ["O", 0.0707, 0.457, 0.8739], ["Mg", 0.7621, 0.4744, 0.4643], ["Mg", 0.7678, 0.7892, 0.8331], ["O", 0.3066, 0.507, 0.8286], ["N", 0.2988, 0.2246, 0.878], ["Mg", 0.4385, 0.4367, 0.9365], ["Mg", 0.7403, 0.5003, 0.8046], ["Ge", 0.906, 0.9074, 0.6427], ["O", 0.9699, 0.6636, 0.906], ["O", 0.4251, 0.0208, 0.8], ["Mg", 0.0017, 0.6877, 0.5764], ["N", 0.1117, 0.6253, 0.9825], ["O", 0.6877, 0.0715, 0.7371], ["Mg", 0.9806, 0.0781, 0.9321], ["O", 0.838, 0.1808, 0.8047]]}, "definitions": "The barrier for holes is the channel's valence edge less the insulator's, and that for electrons is the insulator's conduction edge less the channel's. By our own rule, the glass's valence edge passes over one filled level for every 20 anions, which in oxides usually puts it 0.2 to 0.7 eV under the highest, and with nitrogen can put it further. Its conduction edge passes over up to as many empty levels that are spread over fewer than ten atoms.", "notes_on_the_results": {"why_null": "Most of this design's stacks have no gap, so charge can cross their interfaces and pin the line-up. The mean barriers are left null, as are those of each stack with no gap."}, "run_times": ["r²SCAN and HSE06 on the channel's crystal in our DFT code (8 atoms): 26 s on 16 vCPUs (Intel Xeon).", "melt, quench and vibrations of the glass with PET-MAD, 6 runs (135 atoms): 2,316 to 2,453 s each on 4 vCPUs (AMD EPYC).", "r²SCAN relaxation of the glass in our DFT code, 6 runs (135 atoms): 157 to 928 s each on 16 vCPUs (Intel Xeon).", "levels of the glass in our DFT code, once with HSE06 and twice with dielectric-dependent PBE0, 6 runs (135 atoms): 361 to 932 s each on 16 vCPUs (AMD EPYC, Intel Xeon).", "melt and quench of the insulator on the channel with PET-MAD, 10 runs (253 atoms): 505 to 1,545 s each on 16 vCPUs (AMD EPYC, Intel Xeon).", "r²SCAN relaxation of the stack in our DFT code, 10 runs (253 atoms): 168 to 289 s each on 16 vCPUs (AMD EPYC, Intel Xeon)."]}